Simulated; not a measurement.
{"guest": "F", "face": "NiAl(100)", "about": "F on the face and between the atoms under it. That bears on whether it gathers at the face of a growing film of NiAl, or is buried in it. The face was cut from the crystal with a = 2.88 Å, with Al outermost.", "coverage": "7 F atoms in the cell, or 10.6 on each nm². One goes under the face while the others stay on their sites.", "method": "Plane-wave PAW DFT in VASP 6.6.1, with its usual datasets at 450 eV. rev-vdW-DF2 made the structures, from the proposals of the learned potential PET-MAD. RPBE, BEEF-vdW and r²SCAN+rVV10 are single points on those, with all lengths scaled to each one's own lattice. The face is an ideal one, in a small cell with no other defect, and energies are electronic unless they say otherwise. The slab is Al40Ni32, 11.5 Å thick with its lowest 24 atoms held, in a cell of 0.66 nm² by 25 Å. Its k-mesh is 3×3 for structures and 4×4 shifted for energies, which are extrapolated from a Gaussian smearing of 0.2 eV, and have a dipole correction. The slab's runs have no spin, and each state was tested for a magnet from one start in rev-vdW-DF2. Against rev-vdW-DF2's, lengths are +1.3% in RPBE, +0.7% in BEEF-vdW, -0.7% in r²SCAN+rVV10. A depth is measured from the surface that a ball of radius 4 Å traces as it rolls over the film's nuclei. An atom is on the face where that is negative, shallow down to 2.15 Å, and deep from there to 4.3 Å.", "search": "PET-MAD relaxed 64 layers on the lone atom's sites, and DFT 3 of them. The layer is the lowest whose atoms all stay apart and on the face. The atom that goes under is PET-MAD's most weakly bound, among those whose removal moves no other by over 0.9 Å, if there are any. PET-MAD relaxed 251 starts of that atom, on the face and under it, and found 31 minima that leave the other atoms on their sites. DFT relaxed the lowest few of each zone. A zone's state is the lowest that ended there. Any structure in which whole planes of the film had slid was set aside, even if lower, since these values are for the unfaulted film. PET-MAD then tried 96 bands between near minima, and 48 pushes of the atom. A top is the highest saddle that DFT converged on the lowest route that was found between two states, and was followed down on both sides. A route may begin at any site on the face whose depth is less than −0.8 Å, since moves along the face are taken to be easier. A lower state or route may exist, and a hop this near the face needn't have the bulk's barrier. Last, as a test, each buried state with a film atom over 0.6 Å off its clean site was shaken at random, by about 0.08 Å an atom, and relaxed again. One such shake can miss an unstable state.", "known_errors": ["Our check against measurements, mostly quoted ones, had only lone atoms in pure metals, with no halogen and only two on a lattice site. It added the interstitials' zero-point energies. For the deepest H's energy against the enthalpy of solution in the bulk, in 14 cases (H), rev-vdW-DF2 was off by a mean 0.11 eV (24% of their mean size), and by 21% in the changes between them, which met our mark. The first figure is 42% in RPBE, 52% in BEEF-vdW and 23% in r²SCAN+rVV10. For the face's state against the deepest, beside the enthalpy of segregation, in 15 cases (C, S, Si and H), rev-vdW-DF2 was off by a mean 0.29 eV (23% of their mean size), and by 56% in the changes between them, which missed our mark. The first figure is 25% in RPBE, 25% in BEEF-vdW and 30% in r²SCAN+rVV10. Those on a lattice site were off by 0.70 eV (50%) and 0.75 eV (79%), against measurements that we had marked beforehand as weak.", "For the barriers against measured ones, most of which are of diffusion in the bulk and were set beside the inner hop's, in 15 cases (C, H, N and O), rev-vdW-DF2 was off by a mean 0.24 eV (18% of their mean size), and by 34% in the changes between them, which missed our mark. The first figure is 17% in RPBE, 19% in BEEF-vdW and 19% in r²SCAN+rVV10.", "In random samples, the differences between a case's states and tops moved by a mean 0.01 eV (1% of their mean size) and at most 0.10 eV, in 174 cases, with two more k-points each way in rev-vdW-DF2. Lone atoms' formation energies then moved by a mean 0.01 eV (1% of their mean size) and at most 0.14 eV, in 171 cases. The Bader charges' grid wasn't tested.", "Our DFT code, a second code with its own datasets, differed on the energies between states and tops by a mean 0.02 eV (1% of their mean size) and at most 0.14 eV, in 122 cases, and in r²SCAN+rVV10 by a mean 0.02 eV (1% of their mean size) and at most 0.15 eV, in 122 cases. It didn't repeat the formation energies.", "On lattice sites, a larger slab moved those differences in rev-vdW-DF2 by a mean 0.11 eV (13% of their mean size) and at most 0.53 eV, in 18 cases, and the formation energies by a mean 0.09 eV (5% of their mean size) and at most 0.59 eV, in 20 cases.", "Between the atoms, a larger slab moved those differences in rev-vdW-DF2 by a mean 0.08 eV (4% of their mean size) and at most 0.37 eV, in 9 cases, and the formation energies by a mean 0.05 eV (4% of their mean size) and at most 0.20 eV, in 9 cases.", "With three times the starts, on the same potential, 1 of 119 states and 1 of 15 tops were new or over 0.05 eV lower."], "states": {"on the face": {"mean_formation_energy_eV": {"from": "HF less ½ H2, in the gas", "rev-vdW-DF2": -2.02, "RPBE": -1.74, "BEEF-vdW": -2.01, "r²SCAN+rVV10": -2.19, "range": "0.45 eV, 23% of their mean size", "signs": "agree"}, "in_rev-vdW-DF2": {"depth_Å": -1.69, "height_over_the_clean_face's_outermost_atoms_Å": 1.71, "nearest_neighbours_Å": {"Al": [1.69]}, "nearest_other_guest_Å": 3.09, "bader_charge_e": -0.84, "largest_move_of_a_film_atom_Å": 0.71, "strain_energy_of_the_film_without_its_guests_on_the_structures_mesh_eV": 0.62, "wavenumbers_cm-1": "47 99 577", "it_and_its_neighbours_Å": "F 0.00 0.00 1.71; Al 0.00 0.00 0.02; F -2.82 1.26 1.45; F 2.83 1.25 1.44; F 2.83 -1.24 1.44; F 4.06 -4.06 1.71; F -0.01 -4.06 1.83; F -2.82 -1.24 1.44"}}, "shallow": {"energy_over_that_on_the_face_eV": {"rev-vdW-DF2": 1.82, "RPBE": 2.04, "BEEF-vdW": 1.85, "r²SCAN+rVV10": 2.07, "range": "0.25 eV, 13% of their mean size", "signs": "agree"}, "in_rev-vdW-DF2": {"depth_Å": 1.09, "height_over_the_clean_face's_outermost_atoms_Å": -0.03, "nearest_neighbours_Å": {"Al": [1.69]}, "nearest_other_guest_Å": 2.55, "bader_charge_e": -0.9, "largest_move_of_a_film_atom_Å": 1.66, "strain_energy_of_the_film_without_its_guests_on_the_structures_mesh_eV": 1.68, "wavenumbers_cm-1": "172 183 577", "it_and_its_neighbours_Å": "F 0.00 0.00 -0.03; Al 0.00 -0.01 1.66; F 1.30 1.27 1.75; F -1.30 1.27 1.75; F -1.29 -1.29 1.75; F 0.00 4.06 1.82; F -4.06 4.05 1.98; F 1.30 -1.29 1.75"}}, "deep": {"energy_over_that_on_the_face_eV": {"rev-vdW-DF2": 4.16, "RPBE": 4.33, "BEEF-vdW": 4.36, "r²SCAN+rVV10": 4.61, "range": "0.45 eV, 10% of their mean size", "signs": "agree"}, "in_rev-vdW-DF2": {"depth_Å": 4.15, "height_over_the_clean_face's_outermost_atoms_Å": -3.96, "nearest_neighbours_Å": {"Al": [1.85, 1.87], "Ni": [2.23]}, "nearest_other_guest_Å": 5.71, "bader_charge_e": -1.0, "largest_move_of_a_film_atom_Å": 1.05, "strain_energy_of_the_film_without_its_guests_on_the_structures_mesh_eV": 2.82, "wavenumbers_cm-1": "179 185 414", "it_and_its_neighbours_Å": "F 0.00 0.00 -3.96; Al 0.29 -0.01 -2.13; Al 0.09 0.00 -5.83; Ni -2.19 0.00 -4.38; F 1.18 1.21 1.51; F -1.31 1.31 1.77; F -1.31 -1.31 1.77; F 0.06 4.07 1.93; F 4.06 4.06 2.05; F 1.18 -1.21 1.50"}}}, "barriers": {"rates": "By transition-state theory for one atom, at kT/h over the highest in free energy of the top and the two states, with no tunnelling or count of equivalent paths. Only that atom vibrates, harmonically and as in rev-vdW-DF2, with modes under 50 cm⁻¹ raised to that. At a top it has the two modes across its own motion.", "°C": [200, 300, 400], "from the face to the shallow state": {"route": "PET-MAD's route has 3 saddles, of which DFT tried the highest 1. DFT tried the tops of 3 routes.", "inward": {"no_single_barrier_or_rate": "In rev-vdW-DF2 on the structures' mesh, the route passes a minimum 0.22 eV under this state, at a depth of -1.1 Å, from which it has to climb 2.18 eV. That minimum would hold the atom, and the top's height wouldn't give the time that this way takes.", "top_over_this_state_eV": {"rev-vdW-DF2": 1.9, "RPBE": 2.09, "BEEF-vdW": 1.94, "r²SCAN+rVV10": 2.14, "range": "0.24 eV, 12% of their mean size"}}, "outward": {"no_single_barrier_or_rate": "On PET-MAD the route passes a minimum 2.0 eV under this state, at a depth of -1.1 Å, from which it has to climb 1.1 eV. If it is that deep, it would hold the atom, and the top's height wouldn't give the time that this way takes.", "top_over_this_state_eV": {"rev-vdW-DF2": 0.08, "RPBE": 0.06, "BEEF-vdW": 0.08, "r²SCAN+rVV10": 0.07, "range": "0.02 eV, of values near zero"}}, "top_in_rev-vdW-DF2": {"depth_Å": 0.7, "height_over_the_clean_face's_outermost_atoms_Å": 0.1, "nearest_neighbours_Å": {"Al": [1.74, 1.98]}, "nearest_other_guest_Å": 2.36, "bader_charge_e": -0.94, "largest_move_of_a_film_atom_Å": 1.74, "strain_energy_of_the_film_without_its_guests_on_the_structures_mesh_eV": 1.85, "wavenumbers_cm-1": "226 475", "it_and_its_neighbours_Å": "F 0.00 0.00 0.10; Al -0.43 0.42 1.74; Al 1.41 -1.39 0.09; F 0.83 1.78 1.69; F -1.70 1.68 1.72; F -1.80 -0.82 1.69; F -0.62 -3.63 1.81; F 3.56 -3.55 2.00; F 0.79 -0.77 2.19"}, "minima_on_its_two_sides_in_rev-vdW-DF2": {"outer": {"is": "with one of the film's atoms moved by over 1.5 Å", "depth_Å": -1.08, "eV_against_the_top_on_the_structures_mesh": -2.18}, "inner": {"is": "shallow", "depth_Å": 1.09, "eV_against_the_top_on_the_structures_mesh": -0.08}}}, "from the shallow state to the deep state": {"route": "PET-MAD's route has 3 saddles, of which DFT tried the highest 2.", "inward": {"no_single_barrier_or_rate": "In rev-vdW-DF2 on the structures' mesh, the route passes a minimum 1.88 eV under this state, at a depth of -1.7 Å, from which it has to climb 4.46 eV. That minimum would hold the atom, and the top's height wouldn't give the time that this way takes.", "top_over_this_state_eV": {"rev-vdW-DF2": 2.65, "RPBE": 2.61, "BEEF-vdW": 2.85, "r²SCAN+rVV10": 2.98, "range": "0.37 eV, 13% of their mean size"}}, "outward": {"no_single_barrier_or_rate": "In rev-vdW-DF2 on the structures' mesh, the route passes a minimum 4.17 eV under this state, at a depth of -1.7 Å, from which it has to climb 1.88 eV. That minimum would hold the atom, and the top's height wouldn't give the time that this way takes.", "top_over_this_state_eV": {"rev-vdW-DF2": 0.3, "RPBE": 0.32, "BEEF-vdW": 0.35, "r²SCAN+rVV10": 0.44, "range": "0.14 eV, 40% of their mean size"}}, "top_in_rev-vdW-DF2": {"depth_Å": 3.92, "height_over_the_clean_face's_outermost_atoms_Å": -3.62, "nearest_neighbours_Å": {"Al": [1.82], "Ni": [2.04, 2.06]}, "nearest_other_guest_Å": 5.6, "bader_charge_e": -0.98, "largest_move_of_a_film_atom_Å": 1.14, "strain_energy_of_the_film_without_its_guests_on_the_structures_mesh_eV": 2.78, "wavenumbers_cm-1": "316 392", "it_and_its_neighbours_Å": "F 0.00 0.00 -3.62; Al -0.88 -0.77 -2.22; Ni 1.67 -0.80 -4.46; Ni -0.82 1.72 -4.39; F 0.76 0.76 1.89; F -1.79 0.65 1.65; F -1.73 -1.76 1.48; F -0.64 3.53 1.98; F 3.53 3.51 2.08; F 0.73 -1.88 1.81"}, "minima_on_its_two_sides_in_rev-vdW-DF2": {"outer": {"is": "deep", "depth_Å": 3.48, "eV_against_the_top_on_the_structures_mesh": -0.16}, "inner": {"is": "deep", "depth_Å": 4.16, "eV_against_the_top_on_the_structures_mesh": -0.29}}}}, "doubts": ["Some of these results are doubtful; see the notes after them."], "notes_on_the_results": {"doubts": ["The clean slab may be a magnet, as its test with spin gave no usable energy.", "The state on the face isn't the lowest that was found. A structure with one of the film's atoms moved by over 1.5 Å lies 0.22 eV lower, in rev-vdW-DF2 on the structures' mesh, and such structures weren't sought for themselves.", "The top before the shallow state has a minimum on its outer side that lies 0.22 eV under that side's state, so the barrier from there is that much higher.", "The top before the shallow state is mainly a motion of other atoms than the one that goes in, so its prefactors are rough.", "The top before the deep state may be a magnet, as its test with spin gave no usable energy."]}, "run_times": ["rev-vdW-DF2 single points on a crystal at several volumes in VASP (2 atoms): 381 s on 16 vCPUs (AMD EPYC).", "RPBE single points on a crystal at several volumes in VASP (2 atoms): 28 s on 16 vCPUs (AMD EPYC).", "BEEF-vdW single points on a crystal at several volumes in VASP (2 atoms): 385 s on 16 vCPUs (AMD EPYC).", "r²SCAN+rVV10 single points on a crystal at several volumes in VASP (2 atoms): 86 s on 16 vCPUs (AMD EPYC).", "a search with the learned potential PET-MAD, 9 runs (72 to 79 atoms): 17 to 12,516 s each on 16 vCPUs (AMD EPYC, Intel Xeon).", "rev-vdW-DF2 relaxation of a slab in VASP, with the learned potential PET-MAD choosing the steps, 17 runs (72 to 79 atoms): 341 to 3,269 s each on 16 vCPUs (AMD EPYC, Intel Xeon).", "rev-vdW-DF2 single point on a slab in VASP, with Bader's charges by critic2, 7 runs (72 to 79 atoms): 515 to 861 s each on 16 vCPUs (AMD EPYC, Intel Xeon).", "RPBE, BEEF-vdW and r²SCAN+rVV10 single points on a slab in VASP, 6 runs (72 to 79 atoms): 1,703 to 3,671 s each on 16 vCPUs (AMD EPYC, Intel Xeon).", "rev-vdW-DF2 test for spin in VASP (72 atoms): 5,121 s on 16 vCPUs (AMD EPYC).", "rev-vdW-DF2 test for spin, force constants of a guest, and single point without it in VASP, 5 runs (79 atoms): 2,146 to 8,250 s each on 16 vCPUs (AMD EPYC, Intel Xeon).", "rev-vdW-DF2 search for a saddle in VASP, with the learned potential PET-MAD choosing the steps, 8 runs (79 atoms): 1,518 to 3,712 s each on 16 vCPUs (AMD EPYC, Intel Xeon).", "rev-vdW-DF2 relaxations from a saddle's two sides in VASP, with the learned potential PET-MAD choosing the steps, 2 runs (79 atoms): 4,285 to 5,320 s each on 16 vCPUs (AMD EPYC).", "rev-vdW-DF2 relaxation of a molecule, and its single points in four functionals, in VASP, 2 runs (2 atoms): 132 to 278 s each on 16 vCPUs (AMD EPYC, Intel Xeon)."]}